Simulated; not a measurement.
{"formula": "ScPdSi2", "space_group": "Cmcm", "property": "orbital make-up of the electronic states", "method": {"name": "r²SCAN, with Löwdin's projections of the states", "program": "our DFT code", "known_error": "In our tests on 61 crystals, our DFT code and VASP agreed within 0.05 eV on a centre and 1 point on a share nine times in ten, but another choice of orbitals often changes a share by 10 to 60% of itself, and typically moves a centre by 0.1 eV, or by 0.3 for an early metal's d and 0.7 for a metal's p."}, "notes": ["Our DFT code projects the states on free atoms' orbitals, made orthogonal by Löwdin's method, and our own script averages over energy, so counts and shares are approximate.", "A shell's centre is the mean energy of the middle 80% of its filled states, over all its element's atoms, and its marks are the means around their 10% and 90% points. Its count includes its share of the bonds, so a formally empty shell has one too.", "Energies are from the Fermi level, and states are counted down to −12 eV, or −17 for Sc 3d and Si 3p. A shell may have gaps between its marks, so its centre is a mean and needn't be a level. Weight in a distant band can pull a mark far out, and the centre too.", "Densities of states are of both spins, and are converged to about 5%, except beside narrow peaks and in dips. Those at the Fermi level are averaged over about 0.1 eV, so beside a steep edge they take in its tail.", "The rest of the states lies in shells that aren't named, such as most elements' outer s, or in no orbital, as between the atoms. Most metals' empty p shells aren't projected on, so their neighbours' counts and shares take in part of that weight.", "The d shell of Sc is wide enough to take in part of the neighbours' states, so its weight in the filled states and at the Fermi level can be too high."], "structure": {"cell": {"a": 3.784, "b": 18.208, "c": 3.813}, "sites": [["Sc", "4c", 0, 0.0873, 0.25], ["Pd", "4c", 0, 0.3344, 0.25], ["Si", "4c", 0, 0.4631, 0.25], ["Si", "4c", 0, 0.7498, 0.25]], "relaxed_in": "r²SCAN", "starting_structure": "a calculated one from the Open Quantum Materials Database"}, "values": {"filled_shells": {"Sc 3d": {"electrons_per_atom": 1.9, "centre_eV": -2.09, "lower_mark_eV": -6.5, "upper_mark_eV": -0.3}, "Pd 4d": {"electrons_per_atom": 9.2, "centre_eV": -4.49, "lower_mark_eV": -6.3, "upper_mark_eV": -2.5}, "Si 3p": {"electrons_per_atom": 3.0, "centre_eV": -4.03, "lower_mark_eV": -8.3, "upper_mark_eV": -0.9}}, "states_at_the_fermi_level_per_eV_per_atom": 0.31, "mean_states_per_eV_per_atom_in_ranges_from_the_fermi_level": {"−1.5 to 0 eV": 0.46, "−0.3 to 0 eV": 0.37, "0 to 0.3 eV": 0.3, "0 to 1.5 eV": 0.34}, "shares_at_the_fermi_level_percent": {"Sc 3d": 50, "Si 3p": 27, "Pd 4d": 11, "the rest": 13}, "states_at_the_fermi_level_per_eV_per_atom_of_its_element": {"Sc 3d": 0.63, "Pd 4d": 0.13, "Si 3p": 0.17}}, "ground_state": {"method": "r²SCAN", "program": "our DFT code", "energy_above_hull_meV_per_atom": 69, "magnetic_order": "none"}, "notes_on_the_results": {"notes": ["Within 1.5 eV of the Fermi level the density of states, per eV and atom and averaged over about 0.1 eV, is highest (0.67) at the upper end of that range. Within 1.5 eV of the Fermi level it is lowest (0.18) at +0.80 eV."]}, "run_times": {"this_property": ["Our DFT code, r²SCAN single point with density of states (8 atoms, 900 k-points, 5,508-point k-mesh for the density of states): 29 s on 16 vCPUs (AMD EPYC)."]}}